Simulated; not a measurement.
{"formula": "La3PdGa3", "space_group": "C2/m", "property": "orbital make-up of the electronic states", "method": {"name": "r²SCAN, with Löwdin's projections of the states", "program": "our DFT code", "known_error": "In our tests on 61 crystals, our DFT code and VASP agreed within 0.05 eV on a centre and 1 point on a share nine times in ten, but another choice of orbitals often changes a share by 10 to 60% of itself, and typically moves a centre by 0.1 eV, or by 0.3 for an early metal's d and 0.7 for a metal's p."}, "notes": ["Our DFT code projects the states on free atoms' orbitals, made orthogonal by Löwdin's method, and our own script averages over energy, so counts and shares are approximate.", "A shell's centre is the mean energy of the middle 80% of its filled states, over all its element's atoms, and its marks are the means around their 10% and 90% points. Its count includes its share of the bonds, so a formally empty shell has one too.", "Energies are from the Fermi level, and states are counted down to −12 eV, or −17 for La 5d, Ga 4s and Ga 4p. A shell may have gaps between its marks, so its centre is a mean and needn't be a level. Weight in a distant band can pull a mark far out, and the centre too.", "Densities of states are of both spins, and are converged to about 5%, except beside narrow peaks and in dips. Those at the Fermi level are averaged over about 0.1 eV, so beside a steep edge they take in its tail.", "The rest of the states lies in shells that aren't named, such as most elements' outer s, or in no orbital, as between the atoms. Most metals' empty p shells aren't projected on, so their neighbours' counts and shares take in part of that weight.", "The d shell of La is wide enough to take in part of the neighbours' states, so its weight in the filled states and at the Fermi level can be too high.", "The f shell of La is empty in the free atom, so its count is mixed in from other states, and its weight in the filled states and at the Fermi level depends much on the projection."], "values": {"filled_shells": {"La 5d": {"electrons_per_atom": 2.0, "centre_eV": -1.73, "lower_mark_eV": -5.6, "upper_mark_eV": -0.2}, "La 4f": {"electrons_per_atom": 0.1, "centre_eV": -1.19, "lower_mark_eV": -4.0, "upper_mark_eV": -0.1}, "Pd 4d": {"electrons_per_atom": 9.2, "centre_eV": -3.14, "lower_mark_eV": -3.8, "upper_mark_eV": -2.3}, "Ga 4s": {"electrons_per_atom": 1.1, "centre_eV": -6.03, "lower_mark_eV": -7.5, "upper_mark_eV": -2.8}, "Ga 4p": {"electrons_per_atom": 2.2, "centre_eV": -1.6, "lower_mark_eV": -4.8, "upper_mark_eV": -0.3}}, "states_at_the_fermi_level_per_eV_per_atom": 0.69, "mean_states_per_eV_per_atom_in_ranges_from_the_fermi_level": {"−1.5 to 0 eV": 0.83, "−0.3 to 0 eV": 0.9, "0 to 0.3 eV": 0.68, "0 to 1.5 eV": 0.75}, "shares_at_the_fermi_level_percent": {"La 5d": 45, "Ga 4p": 37, "La 4f": 6, "Pd 4d": 4, "Ga 4s": 2, "the rest": 6}, "states_at_the_fermi_level_per_eV_per_atom_of_its_element": {"La 5d": 0.73, "La 4f": 0.09, "Pd 4d": 0.21, "Ga 4s": 0.025, "Ga 4p": 0.6}}, "structure": {"cell": {"a": 11.187, "b": 4.521, "c": 15.242, "beta": 110.03}, "sites": [["La", "4i", 0.0274, 0, 0.2684], ["La", "4i", 0.1787, 0, 0.5735], ["La", "4i", 0.3181, 0, 0.8922], ["Pd", "4i", 0.3934, 0, 0.1219], ["Ga", "4i", 0.0646, 0, 0.9491], ["Ga", "4i", 0.3204, 0, 0.2738], ["Ga", "4i", 0.4722, 0, 0.5768]], "relaxed_in": "r²SCAN", "starting_structure": "a calculated one from the Alexandria database"}, "ground_state": {"method": "r²SCAN", "program": "our DFT code", "energy_above_hull_meV_per_atom": 41, "magnetic_order": "none"}, "notes_on_the_results": {"notes": ["Within 1.5 eV of the Fermi level the density of states, per eV and atom and averaged over about 0.1 eV, is highest (1.06) at +0.45 eV. Within 1.5 eV of the Fermi level it is lowest (0.60) at −1.10 eV."]}, "run_times": {"this_property": ["Our DFT code, r²SCAN single point with density of states (14 atoms, 9×9×9 k-mesh, 16×16×16 k-mesh for the density of states): 5.0 min on 16 vCPUs (AMD EPYC)."]}}